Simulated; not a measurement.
{"formula": "Cu9Ga2Al", "space_group": "P4/mmm", "property": "relaxed structure and formation energy", "method": {"name": "r²SCAN", "program": "dft", "known_error": "On alloys and other crystals with few anions or none in our tests, it missed measured formation enthalpies by 0.05 eV per atom and volumes by 1.5% on average. Its competing phases and elements may have used any of our builds. Put on one zero, their energies agreed within 0.13 meV per atom in nine of ten, but about one magnetic run in fifty ended in another state."}, "notes": ["A learned potential took the relaxation's first steps, and DFT finished it. No distortion of lower symmetry was looked for, except any that an order of spins or orbitals brings, so the crystal may be unstable against one.", "The hull is built from a list of measured and predicted phases of these elements, in the same method. Most of those were relaxed by a learned potential and then loosely by DFT, which in a few left the potential's cell as it was.", "In our tests the cohesive energies of 22 transition metals missed by 0.4 eV per atom on average, and a compound carries its elements' errors in proportion.", "The states at the Fermi level are averaged over about 0.1 eV.", "A label such as Cu1 counts that element's sites, in the structure's order.", "The formation energy is relative to fcc Cu, α-Ga and fcc Al.", "Our list of phases has no other structure of this formula, so none was compared."], "structure": {"cell": {"a": 3.655, "c": 10.882}, "sites": [["Cu", "1a", 0, 0, 0], ["Cu", "2e", 0, 0.5, 0.5], ["Cu", "2g", 0, 0, 0.3335], ["Cu", "4i", 0, 0.5, 0.166], ["Ga", "2h", 0.5, 0.5, 0.3329], ["Al", "1c", 0.5, 0.5, 0]], "relaxed_in": "r²SCAN", "before_relaxation": {"source": "a calculated one from the Alexandria database", "space_group": "P4/mmm", "cell": {"a": 3.691, "c": 11.088}, "sites": [["Cu", "1a", 0, 0, 0], ["Cu", "2e", 0, 0.5, 0.5], ["Cu", "2g", 0, 0, 0.3332], ["Cu", "4i", 0, 0.5, 0.1653], ["Ga", "2h", 0.5, 0.5, 0.3327], ["Al", "1c", 0.5, 0.5, 0]]}}, "values": {"formation_energy_eV_per_atom": -0.127, "energy_above_hull_meV_per_atom": 9, "cohesive_energy_eV_per_atom": 3.82, "band_gap_eV": 0.0, "states_at_fermi_level_per_eV_per_atom": 0.29, "unenhanced_sommerfeld_coefficient_mJ_per_K2_per_mol_of_atoms": 0.69, "density_g_per_cm3": 8.44, "volume_Å3_per_atom": 12.11, "magnetic_order": "none", "dimensions_of_bonding": 3, "is_polar": false, "nearest_neighbours_Å": {"Cu–Al": 2.57, "Cu–Cu": 2.57, "Cu–Ga": 2.58}, "neighbours": {"Cu1": "8 Cu at 2.57 Å and 4 Al at 2.58 Å [cuboctahedron]", "Cu2": "8 Cu (4 at 2.57 and 4 at 2.58 Å) and 4 Ga at 2.58 Å [cuboctahedron]", "Cu3": "8 Cu (4 at 2.57 and 4 at 2.58 Å) and 4 Ga at 2.58 Å [cuboctahedron]", "Cu4": "8 Cu (2 at 2.57 and 6 at 2.58 Å), 2 Al at 2.57 Å and 2 Ga at 2.58 Å [cuboctahedron]", "Ga": "12 Cu at 2.58 Å [cuboctahedron]", "Al": "12 Cu (8 at 2.57 and 4 at 2.58 Å) [cuboctahedron]"}, "shortest_distances_of_other_pairs_Å": {"Ga–Al": 3.62, "Ga–Ga": 3.64, "Al–Al": 3.65}, "lowest_mixture_of_other_formulas": [{"formula": "Cu3Ga", "space_group": "P6_3/mmc", "share_of_atoms": 0.667, "formation_energy_eV_per_atom": -0.105, "structure_is_from": "the Materials Project"}, {"formula": "Cu3Al", "space_group": "Pmmn", "share_of_atoms": 0.333, "formation_energy_eV_per_atom": -0.199, "structure_is_from": "the Materials Project"}], "energy_above_that_mixture_meV_per_atom": 9}, "notes_on_the_results": {"notes": ["The relaxed crystal is itself among the listed phases, one from Alexandria.", "No lower state came from starting with parallel spins."]}, "run_times": {"relaxation_and_ground_state": ["The learned potential PET-MAD, first guess at the structure, which DFT may not use (12 atoms): 11 s on 4 vCPUs (AMD EPYC).", "r²SCAN single point, 5 runs (12 atoms): from 10 s (256 k-points, light settings) to 18 s (256 k-points, spin-polarised, light settings) on 4 vCPUs (AMD EPYC), summing to 79 s.", "r²SCAN relaxation (12 atoms, 256 k-points, 6 steps): 13 s on 16 vCPUs (AMD EPYC).", "r²SCAN single point with band energies (12 atoms, 324 k-points, bands at 156 k-points): 9 s on 16 vCPUs (AMD EPYC).", "Together these used 12 vCPU-minutes."]}}